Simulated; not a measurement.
{"formula": "KInO", "space_group": "C2/m", "property": "spin–orbit splittings at the band edges", "method": {"name": "r²SCAN with spin–orbit coupling", "program": "dft", "known_error": "In our tests on 11 semiconductors with no atom heavier than tellurium, r²SCAN's split-off energies were typically 5% under the measured ones (in Carrier and Wei, arXiv:cond-mat/0403409), while its gaps are usually too narrow, and its spin splittings have had only one test against measurement (Sakano et al., arXiv:1205.3005)."}, "notes": ["The bands, and so the gap, were made self-consistent with spin–orbit coupling, with no atom moved.", "The crystal has an inversion, which with time reversal keeps every level twofold, so no band's spins are split.", "Coordinates of k are in the reciprocal axes of the conventional cell.", "The remaining notes are on the crystal's structure and ground state.", "The gap of an oxide of Zn, Cd, In or tetravalent Sn in r²SCAN+rVV10 is often half the real one."], "values": {"r²SCAN_gap_without_the_coupling_eV": 0.67, "r²SCAN_gap_with_the_coupling_eV": 0.67, "valence_top_at": "near k = (0, 0.46, 0)", "conduction_bottom_at": "near k = (0.79, 0, 0.31)", "valence_spin_splitting_meV": 0, "valence_spin_splitting_coefficient_α_eV_Å": 0, "conduction_spin_splitting_meV": 0, "conduction_spin_splitting_coefficient_α_eV_Å": 0}, "structure": {"cell": {"a": 12.972, "b": 3.45, "c": 6.205, "beta": 106.19}, "sites": [["K", "4i", 0.1205, 0, 0.3435], ["In", "4i", 0.3549, 0, 0.149], ["O", "4i", 0.2508, 0, 0.7993]], "relaxed_in": "r²SCAN+rVV10", "starting_structure": "a calculated one, made by putting other elements into a structure from the Materials Project or the Crystallography Open Database and relaxing it with the learned potential PET-OMat"}, "ground_state": {"method": "r²SCAN+rVV10", "program": "dft", "energy_above_hull_meV_per_atom": 44, "magnetic_order": "none"}, "notes_on_the_results": {"notes": ["Without the coupling, neither edge is a threefold level that lies clear of the other bands, so no split-off energy is given."]}, "run_times": {"this_property": ["r²SCAN single point, 2 runs (6 atoms): 7 s (80 k-points) and 13 s (288 k-points) on 4 vCPUs (Intel Xeon).", "r²SCAN single point with band energies (6 atoms, 160 k-points, bands at 283 k-points): 12 s on 16 vCPUs (Intel Xeon).", "r²SCAN single point with band energies (6 atoms, 160 k-points, bands at 38 k-points): 11 s on 4 vCPUs (Intel Xeon).", "r²SCAN+SOC single point with band energies (6 atoms, 135 k-points, with a search for the band edges over many further k-points): 16 s on 16 vCPUs (Intel Xeon).", "Together these used 9.5 vCPU-minutes."]}}